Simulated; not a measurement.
{"title": "The residual resistivity of RuAl (CsCl type) with Ar on sites of Ru, 2.8 for each 100 of all its sites, which is 6% of its Ru sites", "composition, at.%": {"Ru": 47.2, "Al": 50.0, "Ar": 2.8}, "the perfect crystal": "RuAl (CsCl type), Pm-3m (221)", "series": ["The residual resistivity of RuAl (CsCl type) with Ar on sites of Ru", "The residual resistivity of RuAl (CsCl type) with defects, about 3 for each 100 of all the crystal's sites", "The residual resistivity of aluminides with Ar on sites of the other element, about 3 for each 100 of all the crystal's sites"], "method": "The Kubo–Greenwood formula, summed by our own script on the levels and velocities of plane-wave PAW DFT in VASP 6.6.1, in r²SCAN, PBEsol and LDA, all on structures that PBEsol relaxed at 400 eV on 2×2×2 k-points. Each method has one self-consistent run on each cell, on 8 other inequivalent k-points, at 400 eV, with a Gaussian smearing of 0.1 eV and the PBE PAW datasets Al, Ar and Ru. The runs have no spin, and no moments were tried. A periodic cell conducts perfectly by itself, so each one's conductivity, as a mean over directions, was summed with an added scattering rate η of 0.1 to 0.5 eV (a Lorentzian's half width), and fitted to 1/(ρ + aη) + cη. The result is the cells' mean ρ, and the extrapolation is our own. The atoms are at rest, so it leaves out phonons, as well as grain boundaries, surfaces, spin–orbit coupling and localisation beyond the cell.", "structures found by": "Three supercells of different shapes each had 106 Ru and 106 Al sites. In each, 6 random Ru atoms were replaced by Ar. Each cell was shaken and relaxed on the learned potential PET-MAD, and PBEsol then relaxed its atoms and its cell. The disorder is frozen in, and wasn't annealed. We didn't calculate whether the crystal would hold so much, or would hold it in this form, so a real film may instead have other defects, clusters or a second phase.", "our tests": "We compared about 680 of our results with about 3 defects for each 100 sites, in PBEsol, with the dilute limit by another method and program, which they needn't match exactly. In hosts with ample carriers, about 530 defects with no spin gave a median of 0.99 times that limit, with four fifths between 0.78 and 1.22 times, and all between 0.3 and 2.5. Another 70 weak scatterers, whose limit is under 5 µΩ·cm, gave 0.8 to 2.3 times, and 34 that were run with spin 0.2 to 1.9. In semimetals and other hosts with few carriers, 46 gave 0.1 to 3.3 times. That leaves out the cases that we call unresolved and ten whose guests lay in another place, and no larger amount was compared. The functionals share these errors, so their spread is no bound on them.", "lab check": "This method narrowly passed its lab check on crystals. r²SCAN (or PBEsol, for three with moments) was off by a factor of 1.32 on average, where our limit for passing is 1.35, against the measured residual resistivities of 21 crystals with 2 to 26% of vacancies or solutes. It gave 0.6 to 1.3 times the measured value, but 3.5 times for one nitride whose perfect crystal is unstable. It put in the right order all ten pairs that differ only in amount, and whose measured values differ by over 20%. None had interstitials or exchanged atoms, and none was of NiAl, TiN, Ru, Mo, Rh or Ir.", "results": {"r²SCAN": {"the residual resistivity, in µΩ·cm": 45.6, "the same from each cell alone, µΩ·cm": [43.7, 43.8, 49.3], "the same from η of 0.2 to 0.6 eV, µΩ·cm": 47.6, "the same for the perfect crystal, which should give zero, µΩ·cm": 0.2, "states at the Fermi level, per eV and atom": 0.7, "the perfect crystal's states there": 0.78}, "PBEsol": {"the residual resistivity, in µΩ·cm": 44.0, "the same from each cell alone, µΩ·cm": [42.5, 41.2, 48.4], "the same from η of 0.2 to 0.6 eV, µΩ·cm": 46.1, "the same for the perfect crystal, which should give zero, µΩ·cm": 0.2, "states at the Fermi level, per eV and atom": 0.75, "the perfect crystal's states there": 0.81}, "LDA": {"the residual resistivity, in µΩ·cm": 43.8, "the same from each cell alone, µΩ·cm": [42.3, 41.0, 48.1], "the same from η of 0.2 to 0.6 eV, µΩ·cm": 45.8, "the same for the perfect crystal, which should give zero, µΩ·cm": 0.2, "states at the Fermi level, per eV and atom": 0.75, "the perfect crystal's states there": 0.81}}, "the methods' range, as % of their mean": 4, "the resistivity over the number of defects for each 100 of all the sites, µΩ·cm": {"r²SCAN": 16, "PBEsol": 16, "LDA": 15}, "the relaxed cells, in PBEsol": {"density, g/cm³": 7.64, "the perfect crystal's density, g/cm³": 8.06, "swelling over the perfect crystal with as many sites, % by volume (unsure by 0.5 points or more)": 2.6, "the largest principal strain of any cell against the perfect crystal, at equal volumes, % (unsure by up to 2 points)": 0.3, "rms move of the atoms from their sites, Å": 0.12, "shortest and typical distance from an atom of the first element to the nearest of the second, Å": {"Ar–Ar": [2.72, 5.08], "Ar–Ru": [2.66, 2.85], "Ar–Al": [2.52, 2.7], "Ru–Ru": [2.85, 2.94], "Ru–Al": [2.39, 2.52], "Al–Al": [2.7, 2.86]}}, "the first cell": {"vectors, Å": [[0.0, -11.998, 6.01], [3.001, -5.999, -12.021], [15.007, 3.0, 3.006]], "atoms, Å": [["Al", 4.23, -10.45, -7.79], ["Al", 4.51, -16.47, -4.52], ["Al", 4.4, -13.57, -4.37], ["Al", 4.49, -13.54, -1.47], ["Al", 4.26, -10.57, -4.23], ["Al", 4.5, -10.53, -1.47], ["Al", 4.37, -10.38, 1.37], ["Al", 4.44, -10.37, 4.56], ["Al", 4.5, -7.35, -7.51], ["Al", 4.39, -7.38, -4.36], ["Al", 4.54, -7.48, -1.51], ["Al", 4.5, -7.51, 1.46], ["Al", 4.63, -7.6, 4.36], ["Al", 4.51, -4.49, -7.5], ["Al", 4.48, -4.49, -4.46], ["Al", 4.52, -4.49, -1.48], ["Al", 4.53, -4.52, 1.47], ["Al", 7.74, -10.49, -7.76], ["Al", 4.35, -13.6, 1.41], ["Al", 4.45, -1.56, -1.38], ["Al", 4.45, -1.53, 1.4], ["Al", 7.41, -16.38, -4.61], ["Al", 7.6, -13.58, -4.39], ["Al", 7.51, -13.54, -1.47], ["Al", 7.75, -10.58, -4.25], ["Al", 7.54, -10.51, -1.49], ["Al", 7.66, -10.39, 1.34], ["Al", 7.6, -10.39, 4.6], ["Al", 7.5, -7.5, -7.5], ["Al", 7.63, -7.39, -4.39], ["Al", 7.5, -7.49, -1.52], ["Al", 7.55, -7.51, 1.44], ["Al", 7.51, -7.5, 4.49], ["Al", 10.52, -13.5, -4.52], ["Al", 7.38, -4.4, -7.4], ["Al", 7.55, -4.49, -4.48], ["Al", 7.52, -4.5, -1.51], ["Al", 7.53, -4.51, 1.47], ["Al", 7.52, -4.51, 4.48], ["Al", 7.67, -13.64, 1.4], ["Al", 7.62, -1.61, -1.42], ["Al", 7.63, -1.59, 1.36], ["Al", 10.62, -7.65, -7.4], ["Al", 7.63, -10.36, 7.36], ["Al", 10.56, -13.53, -1.46], ["Al", 10.51, -10.52, -4.48], ["Al", 10.52, -10.5, -1.52], ["Al", 10.5, -10.49, 1.49], ["Al", 10.51, -10.47, 4.5], ["Al", 10.54, -7.51, -4.5], ["Al", 10.57, -7.49, -1.53], ["Al", 10.48, -7.53, 1.52], ["Al", 10.52, -7.48, 4.47], ["Al", 13.49, -13.42, -4.53], ["Al", 10.71, -4.39, -7.36], ["Al", 10.56, -4.52, -4.5], ["Al", 10.57, -4.53, -1.5], ["Al", 10.49, -4.56, 1.49], ["Al", 10.5, -4.53, 4.49], ["Al", 10.52, -1.5, -4.51], ["Al", 10.52, -1.49, -1.48], ["Al", 10.49, -1.51, 1.49], ["Al", 13.51, -7.54, -7.52], ["Al", 10.47, 1.53, 1.51], ["Al", 13.5, -13.47, -1.49], ["Al", 13.52, -10.53, -4.5], ["Al", 13.5, -10.51, -1.49], ["Al", 13.49, -10.5, 1.51], ["Al", 13.48, -10.48, 4.54], ["Al", 13.54, -7.53, -4.5], ["Al", 13.51, -7.53, -1.49], ["Al", 13.53, -7.53, 1.51], ["Al", 13.48, -7.54, 4.48], ["Al", 13.51, -7.48, 7.51], ["Al", 13.51, -4.48, -7.52], ["Al", 13.47, -4.62, -4.58], ["Al", 13.4, -4.67, -1.36], ["Al", 13.5, -4.54, 1.5], ["Al", 13.45, -4.53, 4.45], ["Al", 16.49, -10.52, -4.51], ["Al", 13.43, -1.34, -4.6], ["Al", 13.33, -1.31, -1.32], ["Al", 13.46, -1.48, 1.52], ["Al", 13.34, -1.67, 4.35], ["Al", 13.49, 1.54, 1.51], ["Al", 16.3, -4.29, -7.72], ["Al", 16.48, -13.47, -1.54], ["Al", 16.51, -10.52, -1.49], ["Al", 16.47, -10.54, 1.54], ["Al", 1.49, -13.51, 1.53], ["Al", 16.42, -7.62, -4.44], ["Al", 16.5, -7.55, -1.45], ["Al", 1.45, -10.53, -1.48], ["Al", 1.49, -10.5, 1.48], ["Al", 1.48, -10.46, 4.49], ["Al", 16.45, -4.43, -4.4], ["Al", 16.59, -4.58, -1.38], ["Al", 1.44, -7.48, -1.49], ["Al", 1.49, -7.52, 1.47], ["Al", 4.34, -13.61, -7.68], ["Al", 16.53, -1.45, -4.57], ["Al", 1.61, -4.37, -4.34], ["Al", 1.47, -4.48, -1.47], ["Al", 1.56, -4.62, 1.41], ["Al", 1.49, -1.47, -1.48], ["Al", 4.64, -7.34, -10.64], ["Ar", 17.75, -5.81, -6.34], ["Ar", 5.95, -11.92, -6.13], ["Ar", 6.05, -12.01, 2.88], ["Ar", 5.98, -9.21, -5.83], ["Ar", 9.18, -5.84, -8.97], ["Ar", 14.8, -2.86, -2.77], ["Ru", 14.94, -3.06, 5.93], ["Ru", 18.0, -14.97, -3.0], ["Ru", 3.01, -14.97, -6.01], ["Ru", 2.98, -15.03, -2.98], ["Ru", 3.01, -11.99, -6.02], ["Ru", 2.93, -12.07, -2.91], ["Ru", 2.98, -12.01, 0.02], ["Ru", 2.98, -11.98, 3.0], ["Ru", 3.0, -9.02, -5.99], ["Ru", 2.99, -9.0, -2.91], ["Ru", 2.95, -8.97, -0.06], ["Ru", 2.99, -8.98, 2.99], ["Ru", 2.96, -5.96, -9.05], ["Ru", 3.0, -6.0, -5.98], ["Ru", 2.95, -5.96, -2.93], ["Ru", 3.02, -6.02, -0.03], ["Ru", 2.99, -5.98, 3.0], ["Ru", 2.94, -3.06, -6.02], ["Ru", 3.04, -2.94, -2.92], ["Ru", 2.96, -3.02, 0.02], ["Ru", 3.04, 0.07, -0.05], ["Ru", 5.96, -14.91, -6.03], ["Ru", 6.01, -15.0, -3.0], ["Ru", 6.01, -12.01, -2.97], ["Ru", 6.01, -12.02, 0.01], ["Ru", 6.01, -8.99, -9.03], ["Ru", 6.01, -9.02, -3.01], ["Ru", 6.01, -9.02, -0.03], ["Ru", 6.05, -9.03, 2.92], ["Ru", 6.0, -8.97, 6.0], ["Ru", 6.02, -5.99, -9.01], ["Ru", 6.03, -5.98, -5.97], ["Ru", 6.02, -5.99, -3.01], ["Ru", 6.02, -6.01, -0.02], ["Ru", 6.06, -6.05, 2.93], ["Ru", 5.97, -2.97, -5.94], ["Ru", 6.03, -3.0, -3.0], ["Ru", 6.02, -2.99, 0.0], ["Ru", 6.06, -2.94, 2.95], ["Ru", 6.03, 0.03, -0.02], ["Ru", 9.06, -15.04, -2.96], ["Ru", 9.0, -11.99, -6.02], ["Ru", 9.07, -12.09, -2.93], ["Ru", 9.02, -12.02, 0.0], ["Ru", 9.03, -12.0, 3.0], ["Ru", 8.99, -9.02, -6.0], ["Ru", 9.05, -8.97, -2.97], ["Ru", 9.07, -8.96, -0.07], ["Ru", 9.0, -9.01, 3.0], ["Ru", 9.08, -8.91, 5.98], ["Ru", 9.04, -6.01, -6.0], ["Ru", 9.07, -5.97, -2.97], ["Ru", 9.03, -6.01, -0.04], ["Ru", 9.0, -6.02, 2.99], ["Ru", 9.07, -3.07, -6.04], ["Ru", 9.07, -3.0, -2.99], ["Ru", 9.09, -3.07, -0.02], ["Ru", 9.01, -3.01, 2.99], ["Ru", 9.01, 0.01, -0.02], ["Ru", 12.02, -14.99, -3.01], ["Ru", 12.0, -11.99, -6.03], ["Ru", 12.01, -12.0, -3.0], ["Ru", 11.97, -11.96, -0.03], ["Ru", 11.99, -11.99, 3.01], ["Ru", 12.05, -9.06, -5.97], ["Ru", 12.04, -9.02, -3.01], ["Ru", 12.01, -9.0, 0.01], ["Ru", 12.0, -9.01, 3.0], ["Ru", 11.99, -8.98, 6.02], ["Ru", 12.01, -6.0, -9.01], ["Ru", 12.03, -6.06, -6.03], ["Ru", 12.06, -6.01, -3.01], ["Ru", 11.98, -6.07, 0.06], ["Ru", 11.99, -6.03, 2.98], ["Ru", 12.0, -6.01, 5.99], ["Ru", 12.1, -2.97, -5.93], ["Ru", 12.03, -2.99, -2.98], ["Ru", 12.02, -3.02, 0.0], ["Ru", 11.93, -3.07, 2.93], ["Ru", 11.94, 0.08, 0.07], ["Ru", 11.97, 0.0, 3.01], ["Ru", 14.92, -14.9, -3.09], ["Ru", 15.0, -11.99, -3.01], ["Ru", 15.0, -11.99, 0.0], ["Ru", 14.97, -11.98, 3.06], ["Ru", 14.99, -9.03, -6.01], ["Ru", 14.99, -9.05, -2.97], ["Ru", 14.99, -9.03, 0.01], ["Ru", 14.99, -9.03, 3.02], ["Ru", 15.0, -8.98, 6.01], ["Ru", 15.03, -6.0, -6.02], ["Ru", 15.04, -6.03, -2.98], ["Ru", 15.01, -6.02, 0.01], ["Ru", 14.99, -6.03, 3.01], ["Ru", 14.94, -6.06, 5.93], ["Ru", 15.01, -3.0, -6.0], ["Ru", 14.97, -2.98, 0.03], ["Ru", 14.98, -3.01, 2.99], ["Ru", 14.99, 0.01, 0.04], ["Ru", 14.96, 0.03, 3.02]]}, "run_times": ["relaxations with the learned potential PET-MAD, and not DFT, 4 runs (212 atoms): 27 to 36 s each on 4 vCPUs (AMD EPYC, Intel Xeon).", "PBEsol relaxation, in VASP, 4 runs (212 atoms): 563 to 2,790 s each on 32 vCPUs (AMD EPYC, Intel Xeon).", "r²SCAN single point with optical matrix elements, in VASP, 6 runs (212 atoms): 1,900 to 3,635 s each on 32 vCPUs (AMD EPYC, Intel Xeon).", "PBEsol single point with optical matrix elements, in VASP, 6 runs (212 atoms): 965 to 2,428 s each on 32 vCPUs (AMD EPYC, Intel Xeon).", "LDA single point with optical matrix elements, in VASP, 6 runs (212 atoms): 1,535 to 2,338 s each on 32 vCPUs (AMD EPYC)."]}